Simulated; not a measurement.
{"property": "hyperfine couplings of a paramagnetic defect, as ESR and ENDOR would see them", "host": "hexagonal La₂O₃", "formula": "La2O3", "defect": "Cr on a site of La", "symbol": "Cr_La", "charge": 0, "spin_S": "3/2", "method": "Every coupling is calculated by DFT, and not measured, in the plane-wave PAW program VASP 6.6.1 (a patched build), with the tensors as in Szász, Hornos, Marsman and Gali (Phys. Rev. B 88, 075202). Each is under its method's name: the screened hybrid HSE06; DD-PBE0, an unscreened hybrid with a share of 1/ε∞ = 0.225 of exact exchange (with ε∞ from r²SCAN in our DFT code); the meta-GGA r²SCAN; or the GGA PBEsol. With less exact exchange a trapped carrier tends to spread further. The cell has 120 sites, on r²SCAN's lattice from our DFT code, with the Γ point alone, a cutoff of 400 eV and the PAW files Cr_pv, La_GW and O. The starting structure and the spin came from an earlier search over sites, shapes and spins, in r²SCAN and HSE06 in our DFT code. HSE06 relaxed it at that spin, aiming at forces under 0.05 eV/Å. Each method was then made self-consistent at that one structure and spin, from HSE06's orbitals. The contact term includes VASP's perturbative term for the core's polarisation at Cr and O, which VASP finds with a GGA's potential in every method. It leaves out the frozen core's polarisation at La. No quadrupole coupling is given for La, as the field gradient there depends too much on the PAW file or on spin–orbit coupling. No zero-field splitting is given, since this method can't give one for spins on heavier atoms or on separate anions. The calculation is scalar-relativistic, with no spin–orbit coupling, and so has no g shift and no orbital term. It has no vibrations either. Nuclear spins, moments and abundances are from EasySpin's table, after Stone (IAEA INDC(NDS)-0658 and 0650).", "lab_check": "For transition-metal guests' own nuclei, the method missed its check against 28 measured couplings: HSE06's median error in a coupling's size was 39%, with 8 within 30%. DD-PBE0's was 39%, r²SCAN's 51% and PBEsol's 48%. Even the 16 d³ and d⁵ ions of V to Fe, which have little orbital moment, were all too small in size in HSE06, by 30 to 57%. The 5 d⁷ and d⁸ ions of Co, Ni and Cu, whose orbital term is left out, were all too large, by 15 to 216%. For nuclei other than transition-metal guests' own, the method passed its check against 73 measured couplings of 45 centres: HSE06's median error in a coupling's size was 7%, with 65 within 30%. DD-PBE0's was 7%, r²SCAN's 10% and PBEsol's 19%. HSE06's median error in 16 measured quadrupole couplings' sizes was 8%, and 58 of 71 centres had the point group of their source's model. Signs weren't checked, and many of the measured values were read from abstracts or from others' tables. Another 8 measured centres have no finished calculation.", "known_error": "In tests in HSE06 on a few centres, the largest coupling of the atom with the most spin changed by up to 7% in a cell twice as large (5 centres, in SiC, AlN, Si₃N₄ and HfO₂), by up to 3% with a higher cutoff and finer grids (9 centres), and by under 1% when relaxed further (10). In the first two of those tests, weaker couplings changed by up to 11% and 6%. All of those were at the Γ point. For five more centres in smaller cells of InGaZnO₄, In₂O₃ and ZnO, three of them at a mean-value point, the higher cutoff and finer grids changed none by over 4%. In narrower gaps the spin reaches further, and the errors are larger: for Se⁺ in Si, in PBEsol, 512 sites on a mesh changed the nearest Si's coupling by about 20%, and a weaker one by over a factor of two. Each PAW file was tested on a few small radicals or free ions, against all-electron X2C in PySCF in the same functional, with the coupling's operator by our own code. Each isotope below has VASP's error in a for the worst test with s-like spin, and for the worst with pure p or d spin, whose a comes from polarisation alone, where there was such a test. Those errors are percentages of the all-electron HSE06 value, and a positive one lies on the side away from zero. With p or d spin, much of r²SCAN's and PBEsol's difference from HSE06 in a is this error in the core's treatment, so b and the atoms' spins compare the functionals more fairly. The field gradients weren't tested in that way. Quadrupole couplings of B, Zn, Ga, Ge and In may be somewhat off. Searching 47 defects again, with three times the random moves, found a state that was over 0.1 eV lower at 5 of their 154 stable charges (3%), all in oxides.", "definitions": "Couplings are for H = S·A·I, with the state's whole spin S, and include the sign of the isotope's magnetic moment. The isotropic part a is the contact term. The axial part b is half of the dipolar principal value of largest size, so an axial tensor has a + 2b along its axis and a − b across it. At g = 2, 28.0 MHz splits a line by 1 mT. Vzz is the electric field gradient's principal value of largest size, and η is |Vxx − Vyy|/|Vzz|. In the methods other than HSE06, b and Vzz are from the principal values whose axes lie nearest to HSE06's. An atom's spin is the net spin, in electrons, of all the space that is nearer to it than to any other atom, so a vacancy's is shared among its neighbours. The parts by angular momentum are those within its PAW sphere, which misses much of a diffuse orbital and can take in some of a neighbour's. Places are in Å from the defect's middle. They and the axes are in the Cartesian frame of the primitive cell below. A small v is a vacancy.", "notes": ["Spin lies in the d shell of Cr. Except in high-spin d⁵ and octahedral d³, the missing orbital term can change its couplings by up to a factor of three, or even their sign."], "structure_in_HSE06": {"in_words": "One Cr lies 0.72 Å from a 7-fold site of La, with 4 O at 1.86 to 1.94 Å.", "atoms_as_element_x_y_z_spin": ["Cr 0.00 0.00 0.00 2.79", "O 0.00 0.00 -1.86 0.03", "O 1.72 0.86 0.07 0.05", "O 0.12 -1.92 0.06 0.05", "O -1.68 0.98 0.04 0.04", "La -1.98 1.14 -2.48 0.00", "La 2.04 1.09 -2.46 0.00", "La 0.07 -2.31 -2.47 0.00", "O -2.19 -1.31 2.29 0.00", "O 0.05 2.56 2.29 0.00", "O 2.31 -1.33 2.35 0.00"]}, "spin_on_all_atoms_by_element": {"HSE06": {"Cr": 2.79, "La": 0.03, "O": 0.18}, "DD-PBE0": {"Cr": 2.78, "La": 0.03, "O": 0.19}, "r²SCAN": {"Cr": 2.73, "La": 0.05, "O": 0.22}, "PBEsol": {"Cr": 2.66, "La": 0.08, "O": 0.26}}, "isotopes": {"⁵³Cr": {"I": "3/2", "γ/2π_MHz/T": -2.411, "Q_barn": -0.15, "natural_abundance_percent": 9.501, "tests_on_radicals": {"with pure d spin": {"all_electron_a_in_HSE06_MHz": 62.9, "VASP's_error_percent": {"HSE06": 1, "r²SCAN": 27, "PBEsol": 7}}}}, "¹³⁹La": {"I": "7/2", "γ/2π_MHz/T": 6.061, "Q_barn": 0.2, "natural_abundance_percent": 99.91, "tests_on_radicals": {"with pure d spin": "none", "with s-like spin": {"all_electron_a_in_HSE06_MHz": 2920, "VASP's_error_percent": {"HSE06": -8, "r²SCAN": -11, "PBEsol": -17}}, "VASP's_error_in_b_in_HSE06_percent": -2}}, "¹⁷O": {"I": "5/2", "γ/2π_MHz/T": -5.774, "Q_barn": -0.0256, "natural_abundance_percent": 0.038, "tests_on_radicals": {"with s-like spin": {"all_electron_a_in_HSE06_MHz": -275, "VASP's_error_percent": {"HSE06": 3, "r²SCAN": 15, "PBEsol": 6}}, "with pure p spin": {"all_electron_a_in_HSE06_MHz": -58.8, "VASP's_error_percent": {"HSE06": 5, "r²SCAN": 69, "PBEsol": 19}}, "VASP's_error_in_b_in_HSE06_percent": 2}}}, "about_the_shells": "No symmetry was imposed on the runs. The approximate point group has those of the crystal's operations that keep the nearby atoms within 0.07 Å (0.2 Å in a flexible network, if its bonds match), and the main spins and their couplings within 15%, in HSE06 or on a mesh if one was run. Spins and tensors are averaged over it, since the supercell and its k-point often have less symmetry than the defect. Where they split like nuclei by more than that, the group found is too low. A shell is the nuclei of one element that lie about as far from the defect's middle and whose principal values match within about 5% of the largest, by symmetry or by chance. Its values are their mean, and its place, neighbours and axis are those of one of them. Only the defect's own atoms, those with the most spin and the most strongly coupled are given, and none that lies nearly as close to the defect's image in the next cell. The values are for one frozen structure, whose spin can be gathered on fewer atoms than ESR finds. A real centre that hops or tunnels between like distortions shows their average, and one on another of the host's sites may differ.", "approximate_point_group": "Cs", "shells": [{"nucleus": "⁵³Cr", "count": 1, "role": "the defect's own and the one with the most spin in HSE06", "place_Å": "0.00 0.00 0.00", "neighbours": "4 O at 1.86 to 1.94 Å", "spin_on_each_atom": {"HSE06": 2.792, "DD-PBE0": 2.782, "r²SCAN": 2.729, "PBEsol": 2.66}, "spin_in_its_sphere_in_HSE06": {"s": 0.023, "p": 0.025, "d": 2.725}, "isotropic_a_MHz": {"HSE06": 28.1, "DD-PBE0": 28.0, "r²SCAN": 24.5, "PBEsol": 24.5}, "core's_part_of_a_in_HSE06_MHz": 52.0, "axial_b_MHz": {"HSE06": 1.08, "DD-PBE0": 1.08, "r²SCAN": 0.78, "PBEsol": 1.04}, "principal_values_in_HSE06_MHz": [30.3, 27.4, 26.7], "axis_of_b_in_HSE06": "0.58 -0.34 0.74", "quadrupole_coupling_eQVzz/h_MHz": {"HSE06": -23.0, "DD-PBE0": -22.9, "r²SCAN": -22.1, "PBEsol": -20.6}, "η_in_HSE06": 0.48}, {"nucleus": "¹³⁹La", "count": 3, "place_Å": "0.07 -2.31 -2.47", "from_the_nearest_atom_with_the_most_spin_Å": 3.38, "neighbours": "7 O at 2.34 to 2.74 Å", "spin_on_each_atom": {"HSE06": 0.002, "DD-PBE0": 0.003, "r²SCAN": 0.004, "PBEsol": 0.008}, "spin_in_its_sphere_in_HSE06": {"f": 0.001}, "isotropic_a_MHz": {"HSE06": 10.0, "DD-PBE0": 10.3, "r²SCAN": 10.6, "PBEsol": 13.3}, "axial_b_MHz": {"HSE06": 0.62, "DD-PBE0": 0.63, "r²SCAN": 0.59, "PBEsol": 0.74}, "principal_values_in_HSE06_MHz": [11.3, 9.71, 9.13], "axis_of_b_in_HSE06": "0.00 0.70 0.71"}, {"nucleus": "¹⁷O", "count": 1, "place_Å": "-1.68 0.98 0.04", "from_the_nearest_atom_with_the_most_spin_Å": 1.94, "neighbours": "1 Cr at 1.94 Å and 3 La at 2.47 to 2.54 Å", "spin_on_each_atom": {"HSE06": 0.041, "DD-PBE0": 0.041, "r²SCAN": 0.045, "PBEsol": 0.046}, "spin_in_its_sphere_in_HSE06": {"s": 0.002, "p": 0.008}, "isotropic_a_MHz": {"HSE06": -6.8, "DD-PBE0": -6.72, "r²SCAN": -7.88, "PBEsol": -4.8}, "core's_part_of_a_in_HSE06_MHz": 0.56, "axial_b_MHz": {"HSE06": 2.42, "DD-PBE0": 2.42, "r²SCAN": 2.4, "PBEsol": 2.31}, "principal_values_in_HSE06_MHz": [-10.2, -8.23, -1.97], "axis_of_b_in_HSE06": "0.50 0.87 0.00", "quadrupole_coupling_eQVzz/h_MHz": {"HSE06": 1.01, "DD-PBE0": 1.02, "r²SCAN": 1.04, "PBEsol": 1.1}, "η_in_HSE06": 0.23}, {"nucleus": "¹⁷O", "count": 1, "place_Å": "0.00 0.00 -1.86", "from_the_nearest_atom_with_the_most_spin_Å": 1.86, "neighbours": "1 Cr at 1.86 Å and 3 La at 2.37 to 2.39 Å", "spin_on_each_atom": {"HSE06": 0.033, "DD-PBE0": 0.036, "r²SCAN": 0.045, "PBEsol": 0.054}, "spin_in_its_sphere_in_HSE06": {"s": -0.001, "p": 0.013}, "isotropic_a_MHz": {"HSE06": 1.14, "DD-PBE0": 1.12, "r²SCAN": -1.04, "PBEsol": 1.32}, "core's_part_of_a_in_HSE06_MHz": 1.0, "axial_b_MHz": {"HSE06": 3.58, "DD-PBE0": 3.56, "r²SCAN": 3.31, "PBEsol": 3.71}, "principal_values_in_HSE06_MHz": [8.31, -2.79, -2.1], "axis_of_b_in_HSE06": "0.01 0.00 1.00", "quadrupole_coupling_eQVzz/h_MHz": {"HSE06": -3.43, "DD-PBE0": -3.45, "r²SCAN": -3.49, "PBEsol": -3.52}, "η_in_HSE06": 0.15}, {"nucleus": "¹⁷O", "count": 2, "place_Å": "0.12 -1.92 0.06", "from_the_nearest_atom_with_the_most_spin_Å": 1.93, "neighbours": "1 Cr at 1.93 Å and 3 La at 2.46 to 2.56 Å", "spin_on_each_atom": {"HSE06": 0.048, "DD-PBE0": 0.05, "r²SCAN": 0.058, "PBEsol": 0.064}, "spin_in_its_sphere_in_HSE06": {"p": 0.02}, "isotropic_a_MHz": {"HSE06": -1.34, "DD-PBE0": -1.34, "r²SCAN": -3.81, "PBEsol": -0.57}, "core's_part_of_a_in_HSE06_MHz": 1.4, "axial_b_MHz": {"HSE06": 3.36, "DD-PBE0": 3.36, "r²SCAN": 3.25, "PBEsol": 3.49}, "principal_values_in_HSE06_MHz": [-6.06, 5.39, -3.34], "axis_of_b_in_HSE06": "0.39 0.92 -0.08", "quadrupole_coupling_eQVzz/h_MHz": {"HSE06": -2.53, "DD-PBE0": -2.53, "r²SCAN": -2.56, "PBEsol": -2.62}, "η_in_HSE06": 0.31}, {"nucleus": "¹³⁹La", "count": 2, "place_Å": "2.00 -3.35 0.72", "from_the_nearest_atom_with_the_most_spin_Å": 3.97, "neighbours": "7 O at 2.36 to 2.80 Å", "spin_on_each_atom": {"HSE06": 0.005, "DD-PBE0": 0.005, "r²SCAN": 0.007, "PBEsol": 0.01}, "spin_in_its_sphere_in_HSE06": {"d": 0.003, "f": 0.001}, "isotropic_a_MHz": {"HSE06": 4.73, "DD-PBE0": 4.89, "r²SCAN": 5.28, "PBEsol": 6.28}, "axial_b_MHz": {"HSE06": 0.46, "DD-PBE0": 0.47, "r²SCAN": 0.43, "PBEsol": 0.55}, "principal_values_in_HSE06_MHz": [5.64, 4.39, 4.16], "axis_of_b_in_HSE06": "0.69 -0.66 0.29"}, {"nucleus": "¹³⁹La", "count": 2, "place_Å": "-1.89 -3.34 0.72", "from_the_nearest_atom_with_the_most_spin_Å": 3.9, "neighbours": "7 O at 2.37 to 2.78 Å", "spin_on_each_atom": {"HSE06": 0.001, "DD-PBE0": 0.001, "r²SCAN": 0.002, "PBEsol": 0.004}, "isotropic_a_MHz": {"HSE06": -1.34, "DD-PBE0": -1.31, "r²SCAN": -1.6, "PBEsol": -1.51}, "axial_b_MHz": {"HSE06": -0.26, "DD-PBE0": -0.26, "r²SCAN": -0.26, "PBEsol": -0.32}, "principal_values_in_HSE06_MHz": [-1.87, -1.25, -0.9], "axis_of_b_in_HSE06": "0.93 -0.03 -0.38"}, {"nucleus": "¹³⁹La", "count": 2, "place_Å": "-3.82 -0.06 0.72", "from_the_nearest_atom_with_the_most_spin_Å": 3.89, "neighbours": "7 O at 2.37 to 2.77 Å", "spin_on_each_atom": {"HSE06": 0.003, "DD-PBE0": 0.004, "r²SCAN": 0.006, "PBEsol": 0.01}, "spin_in_its_sphere_in_HSE06": {"d": 0.002, "f": 0.001}, "isotropic_a_MHz": {"HSE06": -1.28, "DD-PBE0": -1.31, "r²SCAN": -1.77, "PBEsol": -2.02}, "axial_b_MHz": {"HSE06": 0.18, "DD-PBE0": 0.19, "r²SCAN": 0.24, "PBEsol": 0.32}, "principal_values_in_HSE06_MHz": [-1.63, -1.3, -0.91]}], "agreement_between_methods": {"about": "Each is against HSE06. The overlap is 1 − Σ|s − s′|/Σ(|s| + |s′|) over all atoms, and is 1 where their spins are the same. The counts and the mean are over the shells above that have a principal value of 5 MHz or more in HSE06, and the mean is of the changes' sizes, in the principal value whose axis lies nearest to that of HSE06's largest. DD-PBE0 has nearly HSE06's share of exact exchange in this host, so their agreement is little test.", "DD-PBE0": {"overlap_of_the_atoms'_spins": 1.0, "shells_with_the_same_sign_of_a": "6 of 6", "same_strongest_shell": true, "mean_change_in_the_largest_principal_value_percent": 1}, "r²SCAN": {"overlap_of_the_atoms'_spins": 0.98, "shells_with_the_same_sign_of_a": "5 of 6", "same_strongest_shell": true, "mean_change_in_the_largest_principal_value_percent": 18}, "PBEsol": {"overlap_of_the_atoms'_spins": 0.96, "shells_with_the_same_sign_of_a": "6 of 6", "same_strongest_shell": true, "mean_change_in_the_largest_principal_value_percent": 17}}, "host_crystal": {"space_group": "P-3m1", "primitive_cell_Å": ["3.9352 0.0000 0.0000", "-1.9676 3.4080 0.0000", "0.0000 0.0000 6.1270"], "supercell_matrix": [[2, 4, 0], [2, -2, 0], [-1, -2, -2]], "nearest_image_Å": 13.6}, "run_times": ["a rough start in PBEsol or PBEsol+U, an HSE06 relaxation, and the couplings in HSE06 and then in the three other methods, in VASP (120 atoms): 7,839 s on 16 vCPUs (AMD EPYC)."]}